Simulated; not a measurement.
{"molecule": "SnMe3(NiPr2)", "what": "The cross section and rate for the ionisation of (diisopropylamido)trimethyltin by electrons, with its polarisability, in the gas", "formula": "C9H23NSn", "ligands": {"Me": "methyl", "NiPr2": "diisopropylamido"}, "about": "Each species is calculated as one molecule in vacuum, in its lowest form found. Molecules are chosen to fill series, and some have never been made.", "series": ["The ions of MMe3(NiPr2), in the gas", "The ions of Sn(NiPr2)X3, in the gas", "The ions of SnMe3X, in the gas"], "method": {"structure": "The lowest form found of the neutral, a singlet, from starts that the learned potential OrbMol-v2 proposed. It was relaxed in ωB97X-D3(BJ), in PySCF.", "cross_section": "The binary-encounter-Bethe (BEB) model of Kim and Rudd (Phys. Rev. A 50, 3954), a formula with no fitted constant, on the binding and kinetic energies of Hartree–Fock orbitals from PySCF 2.15.1. Those are in def2-TZVP. The level with the largest share (96%) of the orbital that ωB97X-D3(BJ)'s ion lacks is moved to ωB97M-V's vertical ionisation energy, as is any that lies above that, and the others keep Hartree–Fock's energies, which are often too deep. The rates depend strongly on those levels, so they're rougher than the peak. It's the total over all the ions that a collision gives, but leaves out excitation followed by autoionisation. Orbitals of like energies are listed together. Atoms beyond Ne have that basis uncontracted, and SBKJC core potentials, after Huo and Kim (Chem. Phys. Lett. 319, 576). Ionisation from those cores is left out.", "on_G₀W₀'s_levels": "The same sum, on ωB97X-D3(BJ)'s orbitals in that basis, with their binding energies from PySCF's G₀W₀ (density-fitted, by analytic continuation), and with no level moved. Each estimates a band of the photoelectron spectrum, without spin–orbit coupling, though beyond about 20 eV a real band often breaks up into satellites. Levels that DFT puts deeper than 40 eV only keep DFT's energies, and are marked so. A level's make-up is Löwdin's, in the free atoms' orbitals.", "dipole_and_polarisability": "ωB97M-V without its VV10 term, in PySCF, with all electrons in x2c-TZVPPall and diffuse functions. The polarisability is the electronic part alone, from the dipole in small static fields."}, "checks_against_measurements": ["On 13 measured peak cross sections of main-group molecules (etchants, CO2 and halides of Si, Ga, Ge and Sn), BEB on Hartree–Fock's levels is off by a mean of 1.54 Å² (20.6%), and it misses the limits that were set beforehand (20% in values, 50% in their differences, and 85% of those with the right sign). Its mean signed error is -9.8%, and its largest is 3.71 Å². Its differences between related molecules are 38% off, and 10 of the 11 that are clearly not zero have the right sign. On those 13, BEB on G₀W₀'s levels is off by 22.7%, and misses the limits too. On 7 more (alcohols, oxides of nitrogen and C2H2), which are too few to judge, the two are off by 12.5% and 20.6%, or 16.1% and 19.5% with a rough value for SiMe4.", "The rates, and the cross sections away from the peak, aren't checked.", "On 240 measured photoelectron bands up to 20 eV, of 50 small closed-shell molecules with no metal (matched in order), G₀W₀ is off by a mean of 0.24 eV (1.6%) and at most 1.0 eV, which passes the limit of 3% that was set beforehand. On 58 measured first bands of closed shells, many with heavy atoms, G₀W₀ is off by a mean of 0.15 eV (1.3%) and at most 0.5 eV, which passes the limit of 3% that was set beforehand. Radicals' aren't checked.", "On 16 measured polarisabilities (of hydrides, halides, three metallocenes and OsO4), ωB97M-V is off by a mean of 0.31 Å³ (3.6%), which passes the limit of 6% that was set beforehand, as do its trends. It had no case like this one, so this counts as unchecked."], "vertical_ionisation_energy_eV": {"ωB97M-V": 7.21, "PBE0-D3(BJ)": 6.99, "r²SCAN-D4": 6.89, "B2GP-PLYP-D3(BJ)": 7.17}, "Hartree–Fock_orbitals_[binding_eV,kinetic_eV,electrons]": [[8.8, 44.7, 2, "moved to the ionisation energy"], [10.7, 27.2, 4], [11.1, 34.8, 2], [12.4, 34.8, 2], [12.7, 34.1, 2], [13.3, 31.1, 4], [13.6, 31.9, 2], [14.3, 27.4, 4], [14.7, 26.0, 6], [15.0, 25.4, 10], [15.9, 25.9, 6], [16.9, 27.2, 2], [17.8, 26.9, 2], [20.1, 34.0, 2], [22.0, 35.0, 2], [25.0, 33.7, 8], [25.5, 30.5, 2], [26.4, 39.3, 2], [28.5, 36.0, 2], [32.1, 42.8, 2], [305.2, 435.9, 18], [422.0, 601.9, 2]], "BEB_cross_section_Å²": {"8 eV": 0.178, "10 eV": 0.642, "12 eV": 1.45, "15 eV": 3.78, "20 eV": 10.8, "30 eV": 20.9, "50 eV": 29.3, "70 eV": 31.0, "100 eV": 30.0, "200 eV": 23.5, "500 eV": 13.7, "1000 eV": 8.24}, "its_peak": {"eV": 72, "Å²": 31.0}, "BEB_rate_coefficient_for_Maxwellian_electrons_m³_per_s": {"kT = 2 eV": {"value": 9.8e-16, "with_the_methods'_highest_and_lowest_ionisation_energies": [9.8e-16, 1.1e-15]}, "kT = 3 eV": {"value": 6.5e-15, "with_the_methods'_highest_and_lowest_ionisation_energies": [6.5e-15, 7.1e-15]}, "kT = 5 eV": {"value": 4e-14, "with_the_methods'_highest_and_lowest_ionisation_energies": [4e-14, 4.2e-14]}, "kT = 10 eV": {"value": 2.1e-13, "with_the_methods'_highest_and_lowest_ionisation_energies": [2.1e-13, 2.1e-13]}}, "on_G₀W₀'s_levels": {"G₀W₀_levels_[binding_eV,kinetic_eV,electrons,make-up]": [[7.6, 46.4, 2, "69% N 2p, 21% C 2p"], [10.1, 29.5, 4, "64% C 2p"], [10.3, 32.4, 2, "50% C 2p"], [11.5, 35.2, 2, "52% C 2p, 36% H 1s"], [11.9, 34.6, 2, "74% C 2p, 24% H 1s"], [12.4, 32.0, 4, "56% C 2p, 32% H 1s"], [12.7, 32.6, 2, "55% C 2p, 29% H 1s"], [13.4, 28.1, 4, "60% C 2p, 38% H 1s"], [13.7, 26.7, 6, "60% C 2p, 37% H 1s"], [14.1, 26.1, 10, "60% C 2p, 33% H 1s"], [14.7, 27.4, 4, "63% C 2p, 24% H 1s"], [14.9, 24.3, 2, "62% C 2p, 20% H 1s"], [15.5, 26.9, 2, "56% C 2p"], [16.3, 28.1, 2, "57% C 2p"], [18.0, 33.9, 2, "35% C 2p, 25% H 1s"], [19.6, 35.7, 2, "30% C 2s, 28% H 1s"], [21.9, 34.6, 6, "51% C 2s, 38% H 1s"], [22.3, 33.1, 4, "48% C 2s, 34% H 1s"], [22.9, 39.2, 2, "37% C 2s, 23% H 1s"], [24.7, 36.9, 2, "61% C 2s, 21% H 1s"], [27.0, 43.1, 2, "36% C 2s, 33% N 2s"], [279.3, 435.5, 18, "99% C 1s", "DFT's"], [390.9, 601.4, 2, "100% N 1s", "DFT's"]], "BEB_cross_section_Å²": {"8 eV": 0.0857, "10 eV": 0.496, "12 eV": 1.64, "15 eV": 5.16, "20 eV": 13.3, "30 eV": 24.7, "50 eV": 33.3, "70 eV": 34.8, "100 eV": 33.4, "200 eV": 25.9, "500 eV": 14.9, "1000 eV": 8.98}, "its_peak": {"eV": 70, "Å²": 34.8}, "BEB_rate_coefficient_for_Maxwellian_electrons_m³_per_s": {"kT = 2 eV": 1.1e-15, "kT = 3 eV": 7.8e-15, "kT = 5 eV": 4.9e-14, "kT = 10 eV": 2.5e-13}, "agreement": "Its first level, at 7.56 eV, is 5% above ωB97M-V's vertical ionisation energy. Its peak is 12% above that on Hartree–Fock's levels, and its rate at kT = 3 eV is 19% above theirs."}, "in_ωB97M-V": {"dipole_moment_D": 0.41, "mean_polarisability_Å³": 23.7}, "atoms_in_ωB97X-D3(BJ)_Å": "Sn 0.000 0.000 0.000; C 2.007 -0.153 0.726; H 2.313 -1.207 0.787; H 2.095 0.294 1.727; H 2.700 0.368 0.048; C -0.600 2.045 -0.038; H -1.624 2.141 -0.427; H -0.561 2.499 0.963; H 0.077 2.610 -0.697; C -0.102 -0.827 -1.962; H 0.472 -1.762 -2.035; H 0.313 -0.114 -2.691; H -1.147 -1.034 -2.236; C -2.694 -3.137 0.864; C -1.278 -2.547 0.889; C -0.372 -3.310 1.867; N -1.292 -1.101 1.107; C -1.785 -0.632 2.403; C -2.967 0.327 2.230; C -0.685 -0.005 3.267; H -2.671 -4.210 0.612; H -3.311 -2.614 0.118; H -3.190 -3.040 1.844; H -0.861 -2.703 -0.121; H -0.737 -3.222 2.904; H 0.654 -2.912 1.836; H -0.333 -4.384 1.620; H -2.160 -1.510 2.956; H -3.375 0.648 3.203; H -2.658 1.229 1.679; H -3.770 -0.159 1.655; H -0.286 0.911 2.797; H -1.067 0.283 4.260; H 0.152 -0.706 3.405", "run_times": ["ωB97X-D3(BJ) relaxations of a neutral species, with its vibrations, and its single points in four functionals and with spin–orbit coupling, and its ions at that structure, its Hartree–Fock orbitals and its dipole in small fields, in PySCF (34 atoms): 1,700 s on 16 vCPUs (AMD EPYC).", "ωB97X-D3(BJ) single points of a neutral and its cation, with the neutral's Hartree–Fock orbitals and G0W0 levels, in PySCF (34 atoms): 850 s on 16 vCPUs (AMD EPYC)."]}